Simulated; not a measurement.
{"series": "Selective deposition: Al(iBu)₃ [triisobutylaluminium], with no inhibitor, on two surfaces. The first is each member in turn, and the second is amorphous SiO₂ with 4.1 OH per nm²", "what_changes": "the first surface", "about": "These values are gathered from the members' own records, and the series may have further members that aren't given here. A pair of members is compared in the methods that have both. The methods disagree on it if two put it in opposite orders, each by more than any stated margin, and it's otherwise too close to tell if one is within that margin. Signs are counted likewise. A percentage is null where the mean size is within the margin. Agreement between methods doesn't show that they're right.", "quantities": [{"quantity": "log₁₀ of the precursor's uptake on the first surface over that on the second, at 250 °C", "methods_and_checks": ["Plane-wave PAW DFT, on periodic slabs. Learned potentials quenched any glass and proposed the poses and paths, and r²SCAN+rVV10 refined the lowest, so it gives the structures, bond lengths and charges. The other functionals' energies are single points on those structures, with hybrids only where the slab has a gap. A lower pose or path may exist, and only a few sorts of first reaction were searched. Rates are by transition-state theory, with the precursor at 10 Pa, and some vibrations only estimated. They can't exceed the collisions, so methods that reach that limit agree whatever their barriers. The precursor's uptake is how often an empty site gains it for at least a second. Where the bound molecule stays that long, every collision is assumed to count, less any that a calculated saddle before that state turns back. Otherwise it's the collisions times the chance of its likeliest reaction that leaves its central atom there. It has a range where a product can fall back or carry that atom off, or where the whole molecule, if it ignored its neighbours, would fill most sites but leaves within a second, as the further step that uses that state up takes a second or no time. Where r²SCAN+rVV10 has a by-product leave within that second, its calculated exit is the further step, and gives no range. A method that gives a member such a range has no value for it, so the tallies leave it out, and can overstate the agreement. An H that splits off on a metal is assumed not to return. rev-vdW-DF2 and optB88-vdW are close kin, so their agreement shows little. A star marks what is bound to the surface, and ·H a molecule or ligand that has taken up a hydrogen. This method's transition states missed our check against measurements: r²SCAN+rVV10 put 18 of 19, mostly of small molecules on silicon and metals, lower against the gas than experiments do, and was off by 0.38 eV on average (76% of their mean size, or 3.7 decades in a rate at 250 °C), and rev-vdW-DF2 by 0.30 eV (59%). A second check judged r²SCAN+rVV10's mean errors by pass marks that we fixed beforehand. Its measurements are mostly of small molecules, and its desorptions mostly of weakly bound ones, near 200 K. The 55 free-energy barriers to desorption from metals were 22% off, mostly too high, which passes, but is no better than guessing one value for all (rev-vdW-DF2 was 30% off, mostly too low, and misses). Without Au and Ag r²SCAN+rVV10's error is 32%, which would miss. The 31 on bare oxides and graphite were 18% off, which passes (rev-vdW-DF2 was 29% off, and misses). The 20 prefactors of desorption were 1.5 decades off, mostly too high, which only just passes, but is no better than guessing one value for all. The 16 free-energy barriers to a first reaction on metals were 26% off, mostly too low, which misses (rev-vdW-DF2 was 26% off, mostly too low, and misses). The 14 free-energy barriers to a layer's decomposition on metals were 51% off, mostly too high, which misses, and is no better than guessing one value for all (rev-vdW-DF2 was 50% off, and misses). The worst was four times too high, in a perfect layer that left its fragments no free site, and 3 more layers gave no value. The 10 chances that a precursor reacts at a collision were 4.2 decades off, too high in 8, which misses, and is no better than guessing one value for all (rev-vdW-DF2 was 4.0 decades off, too high in 8, and misses). About half of those references are our estimates from the dose that saturates a face, whereas the calculation is for its best site. The 12 chances that H₂ or CH₄ reacts at a collision with a metal were 1.6 decades off, too high in 12, which passes (rev-vdW-DF2 was 1.0 decades off, too high in 10, and passes). The 43 full layers' densities were 27% off, which misses. On metals the outcome was right for 42 of 43 molecules that react on heating, and 18 of 27 that leave whole, which misses. Another 5 of its slowest cases hadn't ended. No rate was checked for a precursor of Mo, Ru or Hf, on a native oxide, or for any precursor on a layer. Such calculations failed our test of whether they predict a measured selectivity. A kinetic rule, which we fixed beforehand, turned their energies into a call of growth on one surface, on the other, or with no selectivity. It was right for 22 of 50 published cases (44%), where always saying “no selectivity” is right for 25. Of the 25 selective cases it got 6 and had 3 backwards, and it called 9 of the other 25 selective. Where all the functionals agreed it was right for 19 of 38. On 24 further cases it got 11, as does that same guess. This tests the slabs, the energies and that rule together, and says nothing of any one energy's accuracy. The simpler comparisons of rates that are given here weren't tested themselves, and neither they nor the methods' agreement should be read as a forecast of whether or where a film grows. Each surface is one small, ideal patch, which is taken to stay as it is. A rate is that of the most reactive site that was found, however scarce, so a face with few such sites can seem as reactive as one with many. Steps, grain boundaries, dirt, later reactions, the precursor's decomposition in the gas and the growth of nuclei are left out, so a ratio of first steps' rates isn't a film's selectivity."], "members": [{"member": "bare Cu(111)", "note": "By r²SCAN+rVV10, on Cu(111) the precursor is taken up by reacting (Al(iBu)₃ → AlC₈H₁₈* + C₄H₈* + H*, in which further bonds part too), at about 10^4 s⁻¹. On Cu(111) that holds only if the H that it loses doesn't return. On SiO₂ the precursor is taken up by reacting (O–H* + Al(iBu)₃ → O–Al(iBu)₂* + isobutane), at about 10^4 s⁻¹. Its calculated uptake is within tenfold on the two by all 3 methods. It's over 1 s⁻¹ on both by all 3 methods. Its reaction on Cu(111) has these doubts. Another proposed path, which might be lower, came to nothing in DFT. Bonds other than its own changed too, and the energies include that. Its reaction energy is that of a lower form of the product, to which no way was calculated.", "r²SCAN+rVV10": 0.0, "rev-vdW-DF2": -0.5, "optB88-vdW": 0.0}, {"member": "bare Mo(110)", "note": "By r²SCAN+rVV10, on Mo(110) the precursor binds by 3.0 eV and stays, and is assumed to be taken up at every collision, which is an upper limit, as any barrier on its way in is left out. On SiO₂ the precursor is taken up by reacting (O–H* + Al(iBu)₃ → O–Al(iBu)₂* + isobutane), at about 10^4 s⁻¹. Its calculated uptake is within tenfold on the two by all 3 methods. It's over 1 s⁻¹ on both by all 3 methods.", "r²SCAN+rVV10": 0.0, "rev-vdW-DF2": 0.0, "optB88-vdW": 0.0}, {"member": "bare Ru(0001)", "note": "By r²SCAN+rVV10, on Ru(0001) the precursor binds by 3.2 eV and stays, and is assumed to be taken up at every collision, which is an upper limit, as any barrier on its way in is left out. On SiO₂ the precursor is taken up by reacting (O–H* + Al(iBu)₃ → O–Al(iBu)₂* + isobutane), at about 10^4 s⁻¹. Its calculated uptake is within tenfold on the two by all 3 methods. It's over 1 s⁻¹ on both by all 3 methods.", "r²SCAN+rVV10": 0.0, "rev-vdW-DF2": 0.0, "optB88-vdW": 0.0}, {"member": "bare W(110)", "note": "By r²SCAN+rVV10, on W(110) the precursor binds by 3.1 eV and stays, and is assumed to be taken up at every collision, which is an upper limit, as any barrier on its way in is left out. On SiO₂ the precursor is taken up by reacting (O–H* + Al(iBu)₃ → O–Al(iBu)₂* + isobutane), at about 10^4 s⁻¹. Its calculated uptake is within tenfold on the two by all 3 methods. It's over 1 s⁻¹ on both by all 3 methods.", "r²SCAN+rVV10": 0.0, "rev-vdW-DF2": 0.0, "optB88-vdW": 0.0}], "agreement": {"margin": 1.0, "all methods": {"on_each_member's_sign": {"agree": 0, "disagree": 0, "too_close_to_tell": 4}, "on_each_pair's_order": {"agree": 0, "disagree": 0, "too_close_to_tell": 6}}, "rev-vdW-DF2 against r²SCAN+rVV10": {"on_each_member's_sign": {"agree": 0, "disagree": 0, "too_close_to_tell": 4}, "on_each_pair's_order": {"agree": 0, "disagree": 0, "too_close_to_tell": 6}, "mean_difference": -0.125, "mean_absolute_difference_as_percent_of_the_mean_size": null, "mean_absolute_difference_in_changes_between_members_as_percent_of_their_mean_size": null}, "optB88-vdW against r²SCAN+rVV10": {"on_each_member's_sign": {"agree": 0, "disagree": 0, "too_close_to_tell": 4}, "on_each_pair's_order": {"agree": 0, "disagree": 0, "too_close_to_tell": 6}, "mean_difference": 0.0, "mean_absolute_difference_as_percent_of_the_mean_size": null, "mean_absolute_difference_in_changes_between_members_as_percent_of_their_mean_size": null}}}, {"quantity": "the precursor's binding energy on the first clean surface less that on the second, in eV, which is negative where the first binds it more strongly", "methods_and_checks": ["Plane-wave PAW DFT, on periodic slabs. Learned potentials quenched any glass and proposed the poses and paths, and r²SCAN+rVV10 refined the lowest, so it gives the structures, bond lengths and charges. The other functionals' energies are single points on those structures, with hybrids only where the slab has a gap. A lower pose or path may exist, and only a few sorts of first reaction were searched. This method's transition states missed our check against measurements: r²SCAN+rVV10 put 18 of 19, mostly of small molecules on silicon and metals, lower against the gas than experiments do, and was off by 0.38 eV on average (76% of their mean size, or 3.7 decades in a rate at 250 °C), and rev-vdW-DF2 by 0.30 eV (59%). A second check judged r²SCAN+rVV10's mean errors by pass marks that we fixed beforehand. Its measurements are mostly of small molecules, and its desorptions mostly of weakly bound ones, near 200 K. The 55 free-energy barriers to desorption from metals were 22% off, mostly too high, which passes, but is no better than guessing one value for all (rev-vdW-DF2 was 30% off, mostly too low, and misses). Without Au and Ag r²SCAN+rVV10's error is 32%, which would miss. The 31 on bare oxides and graphite were 18% off, which passes (rev-vdW-DF2 was 29% off, and misses). The 20 prefactors of desorption were 1.5 decades off, mostly too high, which only just passes, but is no better than guessing one value for all. The 16 free-energy barriers to a first reaction on metals were 26% off, mostly too low, which misses (rev-vdW-DF2 was 26% off, mostly too low, and misses). The 14 free-energy barriers to a layer's decomposition on metals were 51% off, mostly too high, which misses, and is no better than guessing one value for all (rev-vdW-DF2 was 50% off, and misses). The worst was four times too high, in a perfect layer that left its fragments no free site, and 3 more layers gave no value. The 10 chances that a precursor reacts at a collision were 4.2 decades off, too high in 8, which misses, and is no better than guessing one value for all (rev-vdW-DF2 was 4.0 decades off, too high in 8, and misses). About half of those references are our estimates from the dose that saturates a face, whereas the calculation is for its best site. The 12 chances that H₂ or CH₄ reacts at a collision with a metal were 1.6 decades off, too high in 12, which passes (rev-vdW-DF2 was 1.0 decades off, too high in 10, and passes). The 43 full layers' densities were 27% off, which misses. On metals the outcome was right for 42 of 43 molecules that react on heating, and 18 of 27 that leave whole, which misses. Another 5 of its slowest cases hadn't ended. No rate was checked for a precursor of Mo, Ru or Hf, on a native oxide, or for any precursor on a layer. These are calculated steps on ideal slabs, and no forecast of whether or where a film grows, even where the methods agree. A rule that we built on such steps called 22 of 50 published cases of selective deposition rightly (44%), where always saying “no selectivity” gets 25."], "members": [{"member": "bare Cu(111)", "r²SCAN+rVV10": -0.34, "rev-vdW-DF2": -0.05, "optB88-vdW": 0.1}, {"member": "bare Mo(110)", "r²SCAN+rVV10": -1.54, "rev-vdW-DF2": -1.28, "optB88-vdW": -0.91}, {"member": "bare Ru(0001)", "r²SCAN+rVV10": -1.73, "rev-vdW-DF2": -1.33, "optB88-vdW": -0.94}, {"member": "bare W(110)", "r²SCAN+rVV10": -1.6, "rev-vdW-DF2": -1.28, "optB88-vdW": -0.87}], "agreement": {"margin": 0.05, "all methods": {"on_each_member's_sign": {"agree": 3, "disagree": 1}, "on_each_pair's_order": {"agree": 3, "disagree": 0, "too_close_to_tell": 3}}, "rev-vdW-DF2 against r²SCAN+rVV10": {"on_each_member's_sign": {"agree": 3, "disagree": 0, "too_close_to_tell": 1}, "on_each_pair's_order": {"agree": 3, "disagree": 0, "too_close_to_tell": 3}, "mean_difference": 0.318, "mean_absolute_difference_as_percent_of_the_mean_size": 24.4, "mean_absolute_difference_in_changes_between_members_as_percent_of_their_mean_size": 10.6}, "optB88-vdW against r²SCAN+rVV10": {"on_each_member's_sign": {"agree": 3, "disagree": 1}, "on_each_pair's_order": {"agree": 4, "disagree": 0, "too_close_to_tell": 2}, "mean_difference": 0.648, "mean_absolute_difference_as_percent_of_the_mean_size": 49.7, "mean_absolute_difference_in_changes_between_members_as_percent_of_their_mean_size": 27.2}}}]}